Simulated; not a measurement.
{"conductor": "Ta2N (anti-CdI2 type)", "space_group": "P-3m1 (164)", "shape": "a free-standing (0001) film with both faces ending in Ta that, as cut, lies 1.26 Å above the next layer, of N", "atoms_in_the_bare_cut's_repeat": "Ta10N5", "nominal_thickness_nm_at_r²SCAN's_lattice": 2.45, "series": ["The (0001) films of Ta2N (anti-CdI2 type) with both faces ending in Ta that, as cut, lies 1.26 Å above the next layer, of N"], "about": "The ballistic conductance counts the channels that are open along the current, with the atoms at rest. It's the most that this perfect periodic structure could pass, with ideal contacts, and isn't a resistivity: a real line conducts far less once it's longer than a mean free path, and roughness can scatter its surface's states most.", "method": "Plane-wave PAW DFT in VASP, in r²SCAN, PBEsol, RPBE and PBEsol+SOC, at 450 eV, with the datasets N and Ta_pv, about 15 Å of vacuum and no dipole correction. The structure is r²SCAN's, and in PBEsol and RPBE it's scaled evenly to that method's own bulk volume, without being relaxed again. PBEsol+SOC adds spin–orbit coupling to PBEsol's converged potential, without further self-consistency. The self-consistent run, which gives the work function, has a Gaussian smearing of 0.06 eV, and k-points that span 60 Å or more. In its fixed potential we took the bands and their slopes at 907 k-points in r²SCAN, on a mesh that is 3 times as fine near the Fermi level. Our own script then continued each level linearly across its cell of that mesh, found the chemical potential at 300 K, and averaged the number of open channels over the electrons' energies. The bulk's values are calculated likewise, along the same direction. The nominal thickness is that of a layer that holds the conductor's atoms at the bulk's mean volume for an atom. The excess energy is at 0 K, over as much of the bulk crystal as its atoms make. 1 fΩ m² is 10⁻¹⁵ Ω m², and one quantum is 77.5 µS.", "structure_found_by": "It's a flat cut through the crystal. It keeps r²SCAN's bulk lattice along its plane, in the shortest repeat. PBEsol relaxed all its atoms, both as cut and from a shaken start with no symmetry. The shaken one ended no lower, to within 6 meV, so r²SCAN then relaxed the other. Longer repeats and other packings weren't searched, so it needn't be the lowest form, and a real film might reconstruct or break up. r²SCAN's relaxation has 0.1 eV of smearing, and k-points that span 40 Å or more. With those it also tried a start with parallel moments and one with mixed signs. No moment of 0.1 μB stayed that lowers the cell by 3 meV, so the final runs start with no spin.", "tests": "Our sums gave free electrons' exact conductance within 1% in one, two and three dimensions, but they can miscount at a node or a small gap, usually upwards, unless the mesh there is very fine. Several metals' bulk conductances are within about 1% of those that a second code, our DFT code, gave by another method, and CoSi's and CuAl2's within 3%. A finer mesh moved most tested bulks' by at most about 1%. In seven films, of Cu, Ru, Mo, NiAl, MoP, CoSi and NbAs, a cutoff of 600 eV, 5 Å more vacuum, denser k-points or a finer mesh for the bands moved r²SCAN's conductance by at most 1.1%, its excess energy by 0.4% and its work function by 0.03 eV (0.7%). ", "lab_check": "The conductance hasn't been checked against measurements. The work functions missed our check, on 24 clean faces of ten elements, in films of 1.5 nm or more, against Derry, Kern and Worth's recommended values (as arXiv:1902.07811 quotes them). On average r²SCAN's were 0.28 eV (5.9%) off, PBEsol's 0.20 eV (4.2%) and RPBE's 0.41 eV (8.7%), mostly too low, where our mark was 5%. Their changes between faces were 38 to 43% off, against a mark of 35%, though about 89% had the right sign.", "results": {"r²SCAN": {"ballistic_conductance_along": {"[11-20]": {"in_quanta_of_2e2_over_h_per_nm_of_width": 17.0, "per_area_of_the_cross_section_per_fOhm_m2": 0.539, "the_bulk's_per_fOhm_m2": 0.703, "over_the_bulk's": 0.766, "quanta_with_the_chemical_potential_shifted_by_eV": {"-0.2": 16.6, "-0.1": 16.9, "+0.1": 16.4, "+0.2": 16.6}, "conductivity_over_the_bulk's_if_all_states_had_one_lifetime": 0.598}, "[1-100]": {"in_quanta_of_2e2_over_h_per_nm_of_width": 16.5, "per_area_of_the_cross_section_per_fOhm_m2": 0.522, "the_bulk's_per_fOhm_m2": 0.706, "over_the_bulk's": 0.74, "quanta_with_the_chemical_potential_shifted_by_eV": {"-0.2": 15.9, "-0.1": 16.2, "+0.1": 16.1, "+0.2": 16.6}, "conductivity_over_the_bulk's_if_all_states_had_one_lifetime": 0.598}}, "density_of_states_at_the_chemical_potential_per_eV_and_atom_of_the_conductor": 0.34, "the_bulk's_density_of_states": 0.38, "work_function_eV": 4.93, "excess_energy_eV_per_atom": 0.21, "excess_energy_per_nominal_surface_J_m2": 3.09}, "PBEsol": {"lengths_scaled_by": 0.9957, "ballistic_conductance_along": {"[11-20]": {"in_quanta_of_2e2_over_h_per_nm_of_width": 17.7, "per_area_of_the_cross_section_per_fOhm_m2": 0.564, "the_bulk's_per_fOhm_m2": 0.692, "over_the_bulk's": 0.816, "quanta_with_the_chemical_potential_shifted_by_eV": {"-0.2": 21.5, "-0.1": 20.0, "+0.1": 17.4, "+0.2": 17.0}, "conductivity_over_the_bulk's_if_all_states_had_one_lifetime": 0.653}, "[1-100]": {"in_quanta_of_2e2_over_h_per_nm_of_width": 17.3, "per_area_of_the_cross_section_per_fOhm_m2": 0.55, "the_bulk's_per_fOhm_m2": 0.697, "over_the_bulk's": 0.789, "quanta_with_the_chemical_potential_shifted_by_eV": {"-0.2": 20.9, "-0.1": 19.5, "+0.1": 17.1, "+0.2": 17.1}, "conductivity_over_the_bulk's_if_all_states_had_one_lifetime": 0.653}}, "density_of_states_at_the_chemical_potential_per_eV_and_atom_of_the_conductor": 0.354, "the_bulk's_density_of_states": 0.377, "work_function_eV": 5.0, "excess_energy_eV_per_atom": 0.216, "excess_energy_per_nominal_surface_J_m2": 3.2}, "RPBE": {"lengths_scaled_by": 1.009, "ballistic_conductance_along": {"[11-20]": {"in_quanta_of_2e2_over_h_per_nm_of_width": 17.1, "per_area_of_the_cross_section_per_fOhm_m2": 0.537, "the_bulk's_per_fOhm_m2": 0.679, "over_the_bulk's": 0.791, "quanta_with_the_chemical_potential_shifted_by_eV": {"-0.2": 19.9, "-0.1": 17.8, "+0.1": 17.0, "+0.2": 16.7}, "conductivity_over_the_bulk's_if_all_states_had_one_lifetime": 0.636}, "[1-100]": {"in_quanta_of_2e2_over_h_per_nm_of_width": 16.6, "per_area_of_the_cross_section_per_fOhm_m2": 0.522, "the_bulk's_per_fOhm_m2": 0.682, "over_the_bulk's": 0.765, "quanta_with_the_chemical_potential_shifted_by_eV": {"-0.2": 19.2, "-0.1": 17.2, "+0.1": 16.7, "+0.2": 16.7}, "conductivity_over_the_bulk's_if_all_states_had_one_lifetime": 0.636}}, "density_of_states_at_the_chemical_potential_per_eV_and_atom_of_the_conductor": 0.35, "the_bulk's_density_of_states": 0.4, "work_function_eV": 4.76, "excess_energy_eV_per_atom": 0.193, "excess_energy_per_nominal_surface_J_m2": 2.78}, "PBEsol+SOC": {"lengths_scaled_by": 0.9957, "ballistic_conductance_along": {"[11-20]": {"in_quanta_of_2e2_over_h_per_nm_of_width": 16.6, "per_area_of_the_cross_section_per_fOhm_m2": 0.526, "the_bulk's_per_fOhm_m2": 0.655, "over_the_bulk's": 0.803, "quanta_with_the_chemical_potential_shifted_by_eV": {"-0.2": 20.4, "-0.1": 18.7, "+0.1": 16.7, "+0.2": 16.2}, "conductivity_over_the_bulk's_if_all_states_had_one_lifetime": 0.638}, "[1-100]": {"in_quanta_of_2e2_over_h_per_nm_of_width": 16.1, "per_area_of_the_cross_section_per_fOhm_m2": 0.511, "the_bulk's_per_fOhm_m2": 0.659, "over_the_bulk's": 0.775, "quanta_with_the_chemical_potential_shifted_by_eV": {"-0.2": 19.8, "-0.1": 18.2, "+0.1": 16.3, "+0.2": 16.2}, "conductivity_over_the_bulk's_if_all_states_had_one_lifetime": 0.638}}, "density_of_states_at_the_chemical_potential_per_eV_and_atom_of_the_conductor": 0.345, "the_bulk's_density_of_states": 0.367}}, "agreement_on_the_conductance_per_area": {"[11-20]": {"range_across_methods_as_percent_of_their_mean": 7, "it_is": "below the bulk's in every method"}, "[1-100]": {"range_across_methods_as_percent_of_their_mean": 7, "it_is": "below the bulk's in every method"}}, "inside_the_film": {"about": "In r²SCAN. The shares of the conductance along [11-20] weigh each state by its projections on the atoms' spheres, which favour d orbitals.", "layers": 15, "spacings_of_the_top_layers_in_the_bulk_and_here_A": [[1.261, 1.238], [1.261, 1.234], [2.374, 2.364]], "percent_of_the_conductance_by_layer_from_the_top": [["Ta", 8.2], ["N", 1.6], ["Ta", 8.3], ["Ta", 8.6], ["N", 1.8], ["Ta", 11.6], ["Ta", 9.3], ["N", 1.3], ["Ta", 9.3], ["Ta", 11.6], ["N", 1.8], ["Ta", 8.6], ["Ta", 8.3], ["N", 1.6], ["Ta", 8.2]]}, "structure_in_r²SCAN": {"repeat_A": [[3.0754, 0.0, 0.0], [1.5377, 2.6633, 0.0]], "currents'_directions": {"[11-20]": [1.0, 0.0, 0.0], "[1-100]": [0.0, -1.0, 0.0]}, "atoms_A": [["Ta", 3.075, 1.776, 7.528], ["N", 4.613, 2.663, 8.766], ["Ta", 1.538, 0.888, 10.0], ["Ta", 3.075, 1.776, 12.364], ["N", 4.613, 2.663, 13.638], ["Ta", 1.538, 0.888, 14.91], ["Ta", 3.075, 1.776, 17.296], ["N", 4.613, 2.663, 18.55], ["Ta", 1.538, 0.888, 19.804], ["Ta", 3.075, 1.776, 22.19], ["N", 4.613, 2.663, 23.462], ["Ta", 1.538, 0.888, 24.736], ["Ta", 3.075, 1.776, 27.1], ["N", 4.613, 2.663, 28.334], ["Ta", 1.538, 0.888, 29.572]]}, "run_times": ["r²SCAN relaxation of a bulk crystal, in VASP, 2 runs (3 atoms): 51 to 266 s each on 16 vCPUs (AMD EPYC).", "r²SCAN bands of a bulk crystal, in VASP (3 atoms): 279 s on 32 vCPUs (Intel Xeon).", "PBEsol relaxation of a bulk crystal, in VASP, 2 runs (3 atoms): 14 to 103 s each on 16 vCPUs (AMD EPYC).", "PBEsol bands of a bulk crystal, in VASP (3 atoms): 78 s on 32 vCPUs (AMD EPYC).", "RPBE relaxation of a bulk crystal, in VASP, 2 runs (3 atoms): 65 to 81 s each on 16 vCPUs (AMD EPYC).", "RPBE bands of a bulk crystal, in VASP (3 atoms): 139 s on 32 vCPUs (AMD EPYC).", "PBEsol bands with spin–orbit coupling of a bulk crystal, in VASP (3 atoms): 361 s on 32 vCPUs (Intel Xeon).", "PBEsol relaxation of a film, in VASP, 2 runs (15 atoms): 307 to 1,626 s each on 16 vCPUs (AMD EPYC).", "r²SCAN relaxation of a film, in VASP (15 atoms): 1,173 s on 16 vCPUs (Intel Xeon).", "r²SCAN single point of a film, in VASP, 2 runs (15 atoms): 989 to 1,819 s each on 16 vCPUs (AMD EPYC).", "r²SCAN bands of a film, in VASP (15 atoms): 8,881 s on 16 vCPUs (AMD EPYC).", "r²SCAN single point of a bulk crystal, in VASP (3 atoms): 77 s on 16 vCPUs (Intel Xeon).", "PBEsol bands of a film, in VASP (15 atoms): 2,088 s on 16 vCPUs (AMD EPYC).", "PBEsol single point of a bulk crystal, in VASP (3 atoms): 30 s on 16 vCPUs (AMD EPYC).", "RPBE bands of a film, in VASP (15 atoms): 4,418 s on 16 vCPUs (AMD EPYC).", "RPBE single point of a bulk crystal, in VASP (3 atoms): 27 s on 16 vCPUs (Intel Xeon).", "PBEsol bands with spin–orbit coupling of a film, in VASP (15 atoms): 20,455 s on 16 vCPUs (Intel Xeon)."]}